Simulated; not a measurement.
{"formula": "BiTeI", "space_group": "P3m1", "property": "relaxed structure and ground state", "method": {"name": "revPBE", "program": "dft", "in_general": "The crystal is relaxed with density functional theory in a plane-wave PAW code, using revPBE, a GGA functional, with spin. DFT starts from a learned potential's guess (PET-MAD or PET-OMat) where that lies near the starting structure, and from the starting structure too where the guess goes far. A few collinear magnetic orders are tried wherever a moment survives, and the relaxation keeps the starting symmetry unless such an order lowers it. All this is at 0 K, for perfectly ordered crystals, without zero-point energy, spin–orbit coupling, a Hubbard U or long-range dispersion forces.", "caveats": ["Spin–orbit coupling, which is left out, may narrow or close this gap. In our tests on 266 insulators with bismuth, pooled over methods from PBE and r²SCAN to hybrids and G₀W₀, it took 0.45 eV off the gap in the median, and up to 1.7.", "It is sometimes given in P3, a subgroup of this structure's P3m1."]}, "caution": "Some of these results are doubtful; see the notes after them.", "structure": {"cell": {"a": 4.479, "c": 9.747}, "sites": [["Bi", "1a", 0, 0, 0], ["Te", "1b", "1/3", "2/3", 0.1738], ["I", "1c", "2/3", "1/3", 0.7868]], "relaxed_in": "revPBE", "starting_structure": "a calculated one from the Materials Project", "before_relaxation": {"space_group": "P3m1", "cell": {"a": 4.396, "c": 7.223}, "sites": [["Bi", "1a", 0, 0, 0], ["Te", "1b", "1/3", "2/3", 0.2345], ["I", "1c", "2/3", "1/3", 0.7102]]}}, "values": {"volume_Å3_per_atom": 56.43, "density_g_per_cm3": 4.55, "formation_energy_eV_per_atom": -0.398, "band_gap_eV": 1.49, "least_direct_gap_eV": 1.81, "magnetic_order": "none"}, "notes_on_the_results": {"notes": ["Relaxed BiTeI: space group P3m1, 3 atoms in the primitive cell, 56.43 Å³ per atom, 4.55 g/cm³", "Neighbours: Bi has 3 Te at 3.09 Å and 3 I at 3.32 Å [BiTe₃I₃ octahedron, angles 85 to 93°]. Te has 3 Bi at 3.09 Å. I has 3 Bi at 3.32 Å.", "The strongest bonds, judged by their lengths, form layers, and the shortest contact between those is Te–I at 6.51 Å.", "DFT ends in this structure from a learned potential's guess, which lay near the starting structure.", "Formation energy: −0.398 eV per atom, from rhombohedral Bi (space group R-3m), trigonal Te (space group P3_121) and solid I₂ (space group Cmce).", "Magnetism: no moments survive from a start with parallel spins.", "Band gap (revPBE): 1.49 eV, indirect, from a point near k = (0.09, 0.09, 0.48) to A. At their nearest, the two edges' k-points lie 0.26 Å⁻¹ apart. The least direct gap is 1.81 eV, at a point near k = (0.02, 0.02, 0.5). Spin–orbit coupling, which is left out, may narrow or close this gap. In our tests on 266 insulators with bismuth, pooled over methods from PBE and r²SCAN to hybrids and G₀W₀, it took 0.45 eV off the gap in the median, and up to 1.7. Here k is in the reciprocal axes of the conventional cell."], "on_the_method": {"caveats": ["Its layers, chains or molecules are all but unbound in this functional, so its volume probably depends on where the relaxation stopped."]}}, "run_times": {"this_calculation": ["revPBE single point (3 atoms, 108 k-points, spin-polarised): 6 s on 4 vCPUs (Intel Xeon).", "revPBE relaxation, 3 runs (3 atoms): from 19 s (75 k-points, 4 steps) to 2.0 min (108 k-points, 23 steps) on 4 vCPUs (Intel Xeon), summing to 3.0 min.", "revPBE single point with band energies, 4 runs (3 atoms, 75 k-points): from 8 s (bands at 21 k-points) to 15 s (bands at 63 k-points) on 4 vCPUs (Intel Xeon), summing to 46 s.", "Together these used 15 vCPU-minutes."]}}